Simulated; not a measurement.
{"material": "amorphous In₅₈Sn₃₃Ga₉ oxide", "nominal_atomic_percent": {"Ga": 3.38, "In": 21.76, "O": 62.48, "Sn": 12.38}, "how_its_cells_were_made": "The learned potential PET-MAD-S 1.6 cooled 6 melts of about 100 atoms (starting temperature 3600 to 4300 K) at 79 to 94 K/ps, with its pressure corrected to DFT's, to 45% of their starting temperature, and then to 300 K in a few ps. VASP, in r²SCAN+rVV10 without spin, then relaxed each glass's atoms and volume at 0 K. Springs kept the hot anions from pairing. So fast a quench leaves more disorder than a real glass has, and the composition may really crystallise or unmix.", "cells": 6, "density": {"method": "The volume that VASP's r²SCAN+rVV10 gave after the learned potential's quench.", "known_error": "It was 4% from the measured density (root mean square) in 45 oxide glasses and dense films.", "g_per_cm3": 6.67}, "thermal_conductivity": {"method": "Calculated by the harmonic theory of Allen and Feldman, in r²SCAN+rVV10 without spin, by our plane-wave PAW DFT code. That relaxed each cell's atoms again at its volume, to 0.003 eV/Å, and found its force constants by perturbation theory, at 500 eV and Γ. They were interpolated to 4×4×4 wavevectors, with the long-ranged forces of the Born charges. A mode's diffusivity sums its couplings to the others by the heat flux, and we gave that sum's delta function a Gaussian's standard deviation of 0.96 to 1.1 meV, which is four spacings of the lower half of the modes. The modes have Bose–Einstein statistics, and the structure is frozen at every temperature. Anharmonicity, the long free paths of sound waves, any electrons' heat and a film's interfaces are left out.", "known_error": "It usually reads low, and it failed its check on films. For about 55 bulk oxide glasses at room temperature, it gave a median 0.8 of the measured value, and 0.65 to 1.1 for eight in ten. About a quarter of those were measured as diffusivities, which we multiplied by our own heat capacities. For 19 oxide and nitride films the median was 0.8 too, but that range was 0.5 to 1.6, and it predicted the changes between one laboratory's films no better than assuming none. In–Zn and In–Ga–Zn oxides read 0.45 to 0.75, and no oxide of Hf or Zr could be checked. Other temperatures are nearly unchecked, and the cold values can be much lower still, as Si₃N₄'s was at 100 K.", "numerical_tests": "In tests on three to fourteen oxide cells each, other k-points, a higher cutoff or HSE06 moved the value at 300 K by under 2%. Twice the atoms moved Al₂O₃'s by 2%, and SiO₂'s by −1 ± 8%. VASP's force constants, with our own sum, agreed within 3% in two cells.", "cautions": ["Some of these results are doubtful; see the notes after them."], "at_300_k_w_per_m_k": 0.788, "its_standard_error_over_the_cells": 0.01, "by_cell_at_300_k_w_per_m_k": {"1": 0.782, "2": 0.775, "3": 0.736, "4": 0.809, "5": 0.824, "6": 0.801}, "thermal_diffusivity_at_300_k_mm2_per_s": 0.318, "by_temperature_w_per_m_k": {"100 K": 0.437, "150 K": 0.576, "200 K": 0.673, "250 K": 0.741, "300 K": 0.788, "400 K": 0.845, "500 K": 0.876, "600 K": 0.894}, "notes_on_the_results": {"cautions": ["In cells 1 and 6, the Bragg reflections are near or over our limit for a glass, so there may be some crystalline order."]}}, "minimum_thermal_conductivity": {"method": "Cahill and Pohl's formula, for comparison, with the speeds of sound from Voigt's averages of VASP's r²SCAN+rVV10 elastic constants. For those a learned potential proposed how the ions follow a strain.", "known_error": "For about 75 oxides and nitrides, the value at 300 K was a median 1.0 times the measured one, and 0.7 to 1.6 for eight in ten. Such cells' Young's moduli average about a fifth under the measured ones, so the speeds are probably a tenth low.", "longitudinal_and_transverse_speeds_km_per_s": [5.09, 2.57], "at_300_k_w_per_m_k": 0.92, "at_high_temperature_w_per_m_k": 1.0}, "thermodynamics": {"method": "Our harmonic sums over the same r²SCAN+rVV10 modes of our DFT code, at constant volume.", "known_error": "They weren't checked against measurements. They leave out anharmonicity, expansion, the glass transition and the configurational entropy.", "heat_capacity_j_per_g_k": {"100 K": 0.163, "150 K": 0.239, "200 K": 0.297, "250 K": 0.34, "300 K": 0.371, "400 K": 0.411, "500 K": 0.432, "600 K": 0.446}, "vibrational_entropy_at_300_k_j_per_k_and_mole_of_atoms": 21.2, "zero_point_energy_mev_per_atom": 64.1}, "vibrations": {"method": "Our sums over the same harmonic r²SCAN+rVV10 modes and Allen–Feldman diffusivities of our DFT code, with the cells pooled. A participation ratio is 1 where all atoms share a mode's energy equally.", "known_error": "They weren't checked against measurements. In four cells of various glasses, VASP's wavenumbers agreed within about 5 cm⁻¹ (root mean square). So small a cell describes the lowest band poorly, and overstates a localised mode's participation ratio.", "columns": ["per cent of the modes", "their mean diffusivity in mm²/s", "per cent of the conductivity at 300 K", "their mean participation ratio at Γ", "per cent of the infrared intensity at Γ, by the Born charges of every cell"], "by_wavenumber_per_cm": {"0 to 50": [1.8, 0.86, 6.3, 0.17, 0.3], "50 to 100": [8.7, 0.48, 16.8, 0.27, 1.3], "100 to 150": [11.4, 0.421, 19.0, 0.32, 2.3], "150 to 200": [9.9, 0.379, 14.4, 0.36, 4.7], "200 to 250": [8.9, 0.283, 9.3, 0.38, 6.1], "250 to 300": [7.4, 0.204, 5.3, 0.34, 7.9], "300 to 350": [6.3, 0.207, 4.3, 0.3, 9.0], "350 to 400": [6.2, 0.228, 4.4, 0.27, 12.9], "400 to 450": [6.1, 0.271, 4.8, 0.27, 14.4], "450 to 500": [6.4, 0.276, 4.7, 0.28, 13.0], "500 to 550": [6.4, 0.25, 3.9, 0.27, 8.9], "550 to 600": [6.1, 0.227, 3.1, 0.24, 6.8], "600 to 650": [5.3, 0.192, 2.0, 0.19, 5.4], "650 to 700": [4.6, 0.145, 1.2, 0.15, 3.8], "700 to 750": [3.0, 0.076, 0.4, 0.09, 2.0], "750 to 800": [1.2, 0.034, 0.1, 0.04, 0.9], "800 to 850": [0.2, 0.003, 0.0, 0.02, 0.2]}}, "dielectric_response": {"method": "Perturbation theory in r²SCAN+rVV10 by our DFT code, on a shifted 2×2×2 mesh, with the ions' part from the harmonic modes at Γ. One soft mode can dominate that part in a cell, so these are medians over every cell.", "known_error": "These weren't themselves checked against measurements. In 356 oxide cells both constants were a median 2% above those of a method in VASP, whose static constant erred by about 25% against measured oxides. That one was 1.6 to 1.8 times too high for five of nine films with much La or Zr, and only 0.4 to 0.6 of the four highest measured constants, those of Nb₂O₅, SrTa₂O₆, LaLuO₃ and a bismuth borate.", "electronic_dielectric_constant": 4.35, "static_dielectric_constant": 16.0, "mean_born_charges_e": {"Ga": 3.0, "In": 3.31, "O": -2.11, "Sn": 4.01}}, "run_times": ["r²SCAN+rVV10 relaxation, perturbation theory with a field and Allen–Feldman sums in our DFT code, 6 runs (96 to 104 atoms): 521 to 913 s each on 16 vCPUs (AMD EPYC)."]}